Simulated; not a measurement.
{"formula": "Ca4BiNTe", "space_group": "Cmcm", "property": "infrared spectrum", "method": {"name": "r²SCAN+rVV10, from the harmonic vibrations at Γ and the Born charges, with the response to a field in r²SCAN", "program": "dft", "known_error": "In our tests of r²SCAN on 200 measured infrared and Raman lines of 41 crystals, half of the frequencies were within 1.6% and nine in ten within 7%, soft ones worst, but no intensity was compared with a measurement."}, "notes": ["Only a few kinds of bond are examined in naming a mode's motion, so it may also stretch others.", "The lines are at their harmonic, transverse frequencies. Stability away from Γ wasn't calculated. Intensities are areas, averaged over directions and for a mole of the formula as it's written. A relative one has the largest as 100, and is null where symmetry forbids the line. Brackets give the direction of the field that is absorbed. Only the main shares of the kinetic energy are given.", "The values leave out spin–orbit coupling.", "The remaining notes are on the crystal's structure and ground state.", "Without spin–orbit coupling, the gap in r²SCAN+rVV10 of a compound of Pb, Bi or Po can be far wider than the real one, as it is in PbTe and Bi₂Te₃.", "With spin–orbit coupling a gap in r²SCAN+rVV10 is usually too narrow, so it needn't be nearer the real one than the gap without."], "caution": "Some of these results are doubtful; see the notes after them.", "structure": {"cell": {"a": 6.768, "b": 15.988, "c": 6.774}, "sites": [["Ca", "4c", 0, 0.0943, 0.25], ["Ca", "4c", 0, 0.4029, 0.25], ["Ca", "8d", 0.25, 0.25, 0], ["Bi", "4c", 0, 0.8936, 0.25], ["N", "4c", 0, 0.2515, 0.25], ["Te", "4c", 0, 0.6067, 0.25]], "relaxed_in": "r²SCAN+rVV10", "starting_structure": "a calculated one from the Alexandria database"}, "values": {"infrared_active_lines": 21, "strongest_line_cm-1": 373, "its_intensity_km_per_mol": 1405, "total_intensity_km_per_mol": 5229, "highest_polar_longitudinal_frequency_cm-1": 440, "lines": [{"frequency_cm-1": 66, "symmetry": "B1g", "relative_intensity": null, "raman_active": true, "kinetic_energy": "Bi 90%"}, {"frequency_cm-1": 66, "symmetry": "B3g", "relative_intensity": null, "raman_active": true, "kinetic_energy": "Bi 84%"}, {"frequency_cm-1": 79, "symmetry": "B1u (∥ c)", "relative_intensity": 0, "raman_active": false, "kinetic_energy": "Te 51%, Bi 45%"}, {"frequency_cm-1": 81, "symmetry": "Ag", "relative_intensity": null, "raman_active": true, "kinetic_energy": "Bi 82%"}, {"frequency_cm-1": 82, "symmetry": "B1g", "relative_intensity": null, "raman_active": true, "kinetic_energy": "Te 90%"}, {"frequency_cm-1": 84, "symmetry": "B3u (∥ a)", "relative_intensity": 0, "raman_active": false, "kinetic_energy": "Te 51%, Bi 46%"}, {"frequency_cm-1": 85, "symmetry": "B3g", "relative_intensity": null, "raman_active": true, "kinetic_energy": "Te 85%"}, {"frequency_cm-1": 89, "symmetry": "B2u (∥ b)", "relative_intensity": 0, "raman_active": false, "kinetic_energy": "Te 50%, Bi 44%"}, {"frequency_cm-1": 97, "symmetry": "B1u (∥ c)", "relative_intensity": 0, "raman_active": false, "kinetic_energy": "Ca 98%"}, {"frequency_cm-1": 103, "symmetry": "Au", "relative_intensity": null, "raman_active": false, "kinetic_energy": "Ca 100%"}, {"frequency_cm-1": 104, "symmetry": "Ag", "relative_intensity": null, "raman_active": true, "kinetic_energy": "Te 84%, Bi 16%"}, {"frequency_cm-1": 104, "symmetry": "B3u (∥ a)", "relative_intensity": 0, "raman_active": false, "kinetic_energy": "Ca 99%"}, {"frequency_cm-1": 114, "symmetry": "B1u (∥ c)", "relative_intensity": 24, "raman_active": false, "kinetic_energy": "Ca 64%, Te 21%"}, {"frequency_cm-1": 115, "symmetry": "B3u (∥ a)", "relative_intensity": 24, "raman_active": false, "kinetic_energy": "Ca 64%, Te 22%"}, {"frequency_cm-1": 133, "symmetry": "B1g", "relative_intensity": null, "raman_active": true, "kinetic_energy": "Ca 95%"}, {"frequency_cm-1": 139, "symmetry": "B3g", "relative_intensity": null, "raman_active": true, "kinetic_energy": "Ca 97%"}, {"frequency_cm-1": 139, "symmetry": "B2u (∥ b)", "relative_intensity": 21, "raman_active": false, "kinetic_energy": "Ca 62%, Te 23%"}, {"frequency_cm-1": 147, "symmetry": "B1g", "relative_intensity": null, "raman_active": true, "kinetic_energy": "Ca 95%"}, {"frequency_cm-1": 148, "symmetry": "B3g", "relative_intensity": null, "raman_active": true, "kinetic_energy": "Ca 95%"}, {"frequency_cm-1": 148, "symmetry": "B1u (∥ c)", "relative_intensity": 0, "raman_active": false, "kinetic_energy": "Ca 98%"}, {"frequency_cm-1": 148, "symmetry": "B3u (∥ a)", "relative_intensity": 0, "raman_active": false, "kinetic_energy": "Ca 98%"}, {"frequency_cm-1": 165, "symmetry": "Au", "relative_intensity": null, "raman_active": false, "kinetic_energy": "Ca 100%"}, {"frequency_cm-1": 168, "symmetry": "B2u (∥ b)", "relative_intensity": 3, "raman_active": false, "kinetic_energy": "Ca 94%"}, {"frequency_cm-1": 180, "symmetry": "Ag", "relative_intensity": null, "raman_active": true, "kinetic_energy": "Ca 97%"}, {"frequency_cm-1": 197, "symmetry": "Ag", "relative_intensity": null, "raman_active": true, "kinetic_energy": "Ca 98%"}, {"frequency_cm-1": 201, "symmetry": "B1u (∥ c)", "relative_intensity": 0, "raman_active": false, "kinetic_energy": "Ca 99%"}, {"frequency_cm-1": 202, "symmetry": "B3u (∥ a)", "relative_intensity": 0, "raman_active": false, "kinetic_energy": "Ca 99%"}, {"frequency_cm-1": 205, "symmetry": "Au", "relative_intensity": null, "raman_active": false, "kinetic_energy": "Ca 100%", "motion": "stretches Ca–N"}, {"frequency_cm-1": 222, "symmetry": "B2u (∥ b)", "relative_intensity": 13, "raman_active": false, "kinetic_energy": "Ca 88%", "motion": "stretches Ca–N"}, {"frequency_cm-1": 250, "symmetry": "B2u (∥ b)", "relative_intensity": 0, "raman_active": false, "kinetic_energy": "Ca 99%"}, {"frequency_cm-1": 252, "symmetry": "B3u (∥ a)", "relative_intensity": 7, "raman_active": false, "kinetic_energy": "Ca 95%"}, {"frequency_cm-1": 252, "symmetry": "B1u (∥ c)", "relative_intensity": 7, "raman_active": false, "kinetic_energy": "Ca 95%"}, {"frequency_cm-1": 323, "symmetry": "Ag", "relative_intensity": null, "raman_active": true, "kinetic_energy": "N 97%", "motion": "stretches Ca–N"}, {"frequency_cm-1": 339, "symmetry": "B2u (∥ b)", "relative_intensity": 0, "raman_active": false, "kinetic_energy": "Ca 100%"}, {"frequency_cm-1": 355, "symmetry": "B2u (∥ b)", "relative_intensity": 72, "raman_active": false, "kinetic_energy": "N 81%, Ca 19%", "motion": "stretches Ca–N"}, {"frequency_cm-1": 372, "symmetry": "B3u (∥ a)", "relative_intensity": 100, "raman_active": false, "kinetic_energy": "N 89%", "motion": "stretches Ca–N"}, {"frequency_cm-1": 373, "symmetry": "B1u (∥ c)", "relative_intensity": 100, "raman_active": false, "kinetic_energy": "N 89%", "motion": "stretches Ca–N"}, {"frequency_cm-1": 453, "symmetry": "B1g", "relative_intensity": null, "raman_active": true, "kinetic_energy": "N 99%", "motion": "stretches Ca–N"}, {"frequency_cm-1": 456, "symmetry": "B3g", "relative_intensity": null, "raman_active": true, "kinetic_energy": "N 100%", "motion": "stretches Ca–N"}]}, "ground_state": {"method": "r²SCAN+rVV10", "program": "dft", "energy_above_hull_meV_per_atom": 28, "magnetic_order": "none"}, "notes_on_the_results": {"notes": ["By symmetry, the optical modes are 5Ag + 5B1g + 5B3g, seen in Raman spectra alone; 7B1u + 7B2u + 7B3u, seen in infrared spectra alone; and 3Au, seen in neither.", "The second strongest line, at 372 cm⁻¹, is 100% as strong as the strongest, so a small error could make them change places.", "The Born charges, as means over directions and each element's atoms, are 2.32 for Ca, −2.73 for Bi, −4.02 for N and −2.54 for Te. A line's dipole needn't follow from the mean Born charges, since their principal values run from 1.78 to 2.67 for Ca."]}, "run_times": {"this_property": ["r²SCAN+rVV10 finite-difference Γ-point phonons with their ground state (14 atoms, 72 k-points): 7.9 min on 16 vCPUs (Intel Xeon).", "r²SCAN DFPT permittivity and Born charges with their ground state (14 atoms, 72 k-points, further k-points of its own for the field's response): 78 s on 16 vCPUs (AMD EPYC).", "Together these used 2.4 vCPU-hours."]}}